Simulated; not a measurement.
{"formula": "K2TlUBr6", "space_group": "C2/m", "property": "refractive index and optical absorption", "method": {"name": "r²SCAN+U by independent particles, moved to HSE06's gap, without excitons, local fields, phonons or spin–orbit coupling", "program": "dft", "known_error": "We have no test on magnets, and in our tests on 54 other crystals with direct gaps over 1.2 eV, it missed the refractive index measured below the gap by 3% on average."}, "notes": ["In a magnet one shift for all transitions is crude, and those within an ion's own shell, which colour many such crystals, are missing. With Tl and uranium, spin–orbit coupling could lower the edge by anything from almost nothing to about 1.2 eV, and no value from this spectrum is corrected for that. If p, d or f levels of Tl and uranium form a band edge, spin–orbit coupling mixes them, which can brighten a weak or forbidden transition, though not one that parity forbids, and can shrink the spread between polarisations. r²SCAN+U misplaces the f levels of uranium, so the transitions from or to them are unreliable.", "Spin–orbit coupling, which is left out, splits a partly filled f shell, and may change the gap and this spectrum markedly.", "The onsets share the error of HSE06's gap. We have no test on such magnets, and in our tests on four magnetic dioxides of actinides HSE06 missed the measured gap by 0.3 eV on average.", "Coordinates of k are in the reciprocal axes of the conventional cell.", "The remaining notes are on the crystal's structure and ground state.", "The ground state's moments on uranium are the spins alone, without the orbital moments that spin–orbit coupling brings. The real moments on uranium, and their order, may be quite different, or they may vanish.", "In our tests on UO₂, CeO₂ and CeF₃, the gap in r²SCAN+U was about 1 to 3 eV too narrow (against the measured gaps in Chen and Kaltsoyannis, J. Phys. Chem. C 126, 11426, 2022; Lukens et al., Chemical Science, 2023; and Itoh et al., Journal of Luminescence, 2009).", "With spin–orbit coupling a gap in r²SCAN+U is usually too narrow, so it needn't be nearer the real one than the gap without.", "r²SCAN+U can choose the wrong magnetic order, or give one to a crystal that really has none."], "caution": "The crystal's structure or ground state is in some doubt; see the notes after the results.", "values": {"refractive_index_at_long_wavelengths": 1.78, "electronic_permittivity": 3.17, "refractive_index_at_589_nm": 1.84, "refractive_index_at_589_nm_by_polarisation": {"at 16° from a": 1.83, "along b": 1.83, "at 18° from c": 1.86}, "birefringence_at_long_wavelengths": 0.021, "birefringence_at_589_nm": 0.028, "abbe_number": 15, "onset_of_direct_absorption_at_1_per_μm_eV": 3.01, "onset_above_band_gap_eV": 0.11, "onset_of_direct_absorption_at_10_per_μm_eV": 3.51, "direct_absorption_at_589_nm_per_μm": 0, "efficiency_of_an_ideal_solar_cell_0.5_μm_thick_by_direct_absorption_percent": 4.4}, "structure": {"cell": {"a": 14.029, "b": 8.33, "c": 8.294, "beta": 124.01}, "sites": [["K", "4i", 0.2486, 0, 0.7117], ["Tl", "2a", 0, 0, 0], ["U", "2d", 0, 0.5, 0.5], ["Br", "4i", 0.2733, 0, 0.1311], ["Br", "8j", 0.0794, 0.2567, 0.3475]], "relaxed_in": "r²SCAN+U (U = 1 eV on uranium)", "starting_structure": "a calculated one from the Alexandria database"}, "ground_state": {"method": "r²SCAN+U", "program": "dft", "energy_above_hull_meV_per_atom": 56, "magnetic_order": "ferromagnetic", "kind_of_order_is_decided_in_this_method": false}, "notes_on_the_results": {"notes": ["Every transition is moved up by 0.63 eV, which makes the least direct gap 2.90 eV, as in HSE06. That is also its band gap, to within 0.02 eV.", "The transition across r²SCAN+U's least direct gap, at the zone-boundary point k = (0, 0, 0.5), is weak: its Kane energy 2|p|²/m is 0.02 eV, as a mean over polarisations. The first transition at that point whose mean Kane energy is 1 eV or more lies 2.17 eV higher.", "Some polarisation reaches 1 per μm at 2.98 eV, and at 3.07 eV all of them do, a spread of 0.09 eV. The first polarisation lies at 18° from c and the last at 18° from a, 88° apart.", "Up to 10 eV, the mean ε₂, smoothed by 0.1 eV, has peaks of 0.90 at 3.5 eV, 4.7 at 6.4 eV and 3.9 at 9.6 eV.", "Sunlight (AM1.5G) offers 2.5 mA/cm² above the band gap of 2.89 eV, of which a film 500 nm thick on a mirror, with no reflection at its front, absorbs 1.9. With only the radiative loss of a perfect absorber with that gap, a film's efficiency would be 4.4%.", "The remaining notes are on the crystal's structure and ground state.", "The magnetic order is undecided, since the lowest states are too close to rank with confidence. The spins lie 8.2 Å or more apart and hardly couple, so they would be paramagnetic at all but the lowest temperatures.", "The gap depends on the order: in r²SCAN+U and on the same k-points, another state, with opposed spins and no net moment, has a gap that is 0.06 eV wider."]}, "run_times": {"this_property": ["HSE06 single point with band energies, 2 runs (10 atoms, 3×3×3 k-mesh, bands at 7 k-points, spin-polarised): 2.9 to 8.3 min each on 16 vCPUs.", "PBEsol+U single point, 2 runs (10 atoms, 6 k-points, spin-polarised): 10 to 27 s each on 4 vCPUs (Intel Xeon).", "PBEsol+U search for the lowest filling of the orbitals (10 atoms, 6 k-points, spin-polarised, light settings): 91 s on 4 vCPUs (Intel Xeon).", "r²SCAN+U single point with independent-particle optics, 2 runs (10 atoms, 120 k-points, spin-polarised): 63 s (1 k-point for the optics, 35 empty bands) and 4.9 min (80 empty bands, k·p interpolation between the k-points) on 16 vCPUs (Intel Xeon).", "Together these used 4.7 vCPU-hours."]}}